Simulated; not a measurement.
{"formula": "BaMg2O3", "space_group": "Immm", "property": "electronic permittivity and Born charges", "method": {"name": "HSE06 perturbation theory, with the ions held, on the structure from r²SCAN", "program": "dft", "known_error": "In our tests of HSE06 on 19 crystals without moments, the electronic permittivity was typically 2% from the measured one, and at worst 35% too low."}, "notes": ["The indices and the reflectance, at normal incidence, hold well below the gap and above the vibrations, and the polarisability is by Clausius and Mossotti's relation. A single permittivity is a mean over directions, and the single index and the reflectance follow from the mean electronic permittivity. The principal indices are listed lowest first, and the birefringence is their spread.", "Tensors have x along a and y in the plane of a and b, and a Born tensor is that of the atom at its site's listed position, with a row for each direction of the field. An element's sites are numbered in the structure's order.", "The structure's stability wasn't tested in HSE06.", "The remaining notes are on the crystal's structure and ground state.", "The gap in r²SCAN is typically 20 to 30% too narrow, by our tests."], "structure": {"cell": {"a": 3.593, "b": 4.175, "c": 10.579}, "sites": [["Ba", "2a", 0, 0, 0], ["Mg", "4i", 0, 0, 0.3089], ["O", "2c", 0.5, 0.5, 0], ["O", "4j", 0.5, 0, 0.2163]], "relaxed_in": "r²SCAN", "starting_structure": "a calculated one from the Open Quantum Materials Database"}, "values": {"electronic_permittivity": 3.42, "refractive_index": 1.85, "principal_refractive_indices": [1.834, 1.854, 1.863], "birefringence": 0.029, "reflectance_below_the_gap": 0.089, "electronic_polarisability_Å3_per_formula_unit": 8.46, "electronic_permittivity_tensor": [[3.47, 0, 0], [0, 3.36, 0], [0, 0, 3.44]], "born_charges_e": [{"site": "Ba", "mean": 2.76, "tensor": [[3.0, 0, 0], [0, 2.73, 0], [0, 0, 2.55]]}, {"site": "Mg", "mean": 1.9, "tensor": [[1.82, 0, 0], [0, 2.04, 0], [0, 0, 1.83]]}, {"site": "O1", "mean": -2.35, "tensor": [[-2.33, 0, 0], [0, -2.64, 0], [0, 0, -2.1]]}, {"site": "O2", "mean": -2.1, "tensor": [[-2.16, 0, 0], [0, -2.09, 0], [0, 0, -2.06]]}]}, "ground_state": {"method": "r²SCAN", "program": "dft", "energy_above_hull_meV_per_atom": 46, "magnetic_order": "none"}, "run_times": {"this_property": ["HSE06 single point (6 atoms, 32 k-points): 7 s on 16 vCPUs (AMD EPYC).", "HSE06 DFPT permittivity and Born charges with their ground state (6 atoms, 32 k-points): 1.9 min on 16 vCPUs (AMD EPYC).", "HSE06 DFPT permittivity and Born charges with their ground state (6 atoms, 144 k-points, 192-point k-mesh for the field's response in a reduced basis, 384-point k-mesh for the sum of the electric susceptibility, 4×4×4 k-mesh for the exact exchange in that response): 14 min on 32 vCPUs (AMD EPYC).", "Together these used 7.8 vCPU-hours."]}}